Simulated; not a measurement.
{"formula": "VO2", "space_group": "I4/m", "property": "lattice thermal conductivity", "of": {"temperature_K": 600}, "method": {"name": "the phonons' Boltzmann equation with three-phonon, four-phonon and isotope scattering but none by spins, and wave-like tunnelling between branches, on forces from r²SCAN+U", "program": "The DFT code, phono3py 4.13 and FourPhonon 1.3, with our own scripts for the force constants", "known_error": "In our test of r²SCAN near 300 K on 7 crystals with such strongly damped phonons, it was typically a factor of 1.4 from the measured value, and mostly too low. None of those was a metal or a magnet, or held hydrogen."}, "notes": ["The conductivity is a mean over directions, for the perfect lattice as it is at 0 K, whether or not that survives to this temperature.", "The force constants were fitted to the forces in 118 randomly displaced supercells, with Born charges found by perturbation theory with PBEsol+U, on the crystal as relaxed in that, with a U of 2.4 eV on V.", "The forces are those of the ferromagnetic state that was calculated, at 0 K. Heat that the spins carry is left out, and so is their scattering of phonons. That scattering would lower the lattice's part, above all where the spins are disordered. In our test at 300 K, MnF₂, MnO and MnTe, and NiO and Fe₂O₃ with a U, came out at 0.7 to 1.4 times their measured conductivities, but Cr₂O₃ at 3.4 times.", "The strongest bonds set the cubic forces' share, which says little of a loosely held atom.", "The carriers' medians are weighted by the heat that each mode carries, and that of the free path needn't be the product of the other two. These medians follow whichever modes still carry the heat, so more scattering can raise them.", "The carriers' speed along a direction is only its part that way, and the figures that name no direction are of the mean.", "Branches are counted from the lowest at each wavevector.", "The phonons' mesh has 750 wavevectors, and a listed mode's share of the heat is that of all its equivalent wavevectors together. The modes nearest Γ also stand for the longer waves that the mesh misses, so their shares, and those of the lowest frequencies, depend on the mesh.", "Tunnelling between branches is in the conductivity, and is left out of the shares of the heat and of the medians.", "An element's sites are numbered in the order in which the structure lists them.", "The heat capacity and the diffusivity too are the vibrations' alone.", "Wavevectors q are in the reciprocal axes of the conventional cell. After ≡ comes the shortest equivalent one.", "The remaining notes are on the crystal's structure and ground state.", "r²SCAN+U can choose the wrong magnetic order, or give one to a crystal that really has none.", "A U can give moments to a compound with one d electron that really has none, as it does the metal SrVO₃, and VO₂, whose ions really pair."], "caution": "Some of these results are doubtful; see the notes after them.", "values": {"conductivity_W_per_m_K": 5.7, "conductivity_by_axis_W_per_m_K": {"a": 4.0, "b": 4.0, "c": 8.9}, "isotopically_pure_conductivity_W_per_m_K": 5.7, "conductivity_in_100_nm_grains_W_per_m_K": 4.1, "conductivity_by_axis_within_one_100_nm_grain_W_per_m_K": {"a": 2.7, "b": 2.7, "c": 7.0}, "frequency_below_which_heat_is_carried_in_100_nm_grains_cm-1": {"50%": 101, "90%": 284}, "percent_of_heat_by_the_lowest_three_branches_in_100_nm_grains": 64, "lattice_thermal_diffusivity_mm2_per_s": 1.8, "isochoric_heat_capacity_MJ_per_m3_K": 3.14, "heat_carriers": {"median_free_path_nm": 27, "median_speed_km_per_s": 4.1, "median_lifetime_ps": 5.5, "percent_of_heat_capacity_that_carries_half_the_heat": 0.51}, "heat_carriers_along_the_best_direction": {"median_speed_km_per_s": 3.7, "median_lifetime_ps": 3.0, "percent_of_heat_capacity_that_carries_half_the_heat": 0.64}, "heat_carriers_along_the_worst_direction": {"median_speed_km_per_s": 3.4, "median_lifetime_ps": 11, "percent_of_heat_capacity_that_carries_half_the_heat": 0.15}, "frequency_below_which_heat_is_carried_cm-1": {"50%": 73, "90%": 244}, "percent_of_heat_by_frequency_cm-1": {"0 to 50": 33, "50 to 100": 31, "100 to 150": 13, "150 to 200": 7, "200 to 250": 7, "250 to 300": 3, "300 to 350": 1, "over 350": 5}, "percent_of_heat_by_branch": {"1": 30, "2": 22, "3": 21, "4": 3, "5": 5, "6": 1, "7 to 36": 17}, "modes_that_carry_the_most_heat": [{"branch": 1, "at": "q = (1/5, 0, 0)", "equivalent_wavevectors": 4, "frequency_cm-1": 23, "speed_km_per_s": 3.5, "lifetime_ps": 100, "percent_of_heat": 6.5}, {"branch": 3, "at": "q = (1/5, 0, 0)", "equivalent_wavevectors": 4, "frequency_cm-1": 45, "speed_km_per_s": 6.6, "lifetime_ps": 17, "percent_of_heat": 3.9}, {"branch": 3, "at": "q = (1/5, 0, 1/15)", "equivalent_wavevectors": 8, "frequency_cm-1": 84, "speed_km_per_s": 8.3, "lifetime_ps": 5.5, "percent_of_heat": 3.8}, {"branch": 2, "at": "q = (1/5, 0, 0)", "equivalent_wavevectors": 4, "frequency_cm-1": 32, "speed_km_per_s": 4.5, "lifetime_ps": 34, "percent_of_heat": 3.7}, {"branch": 1, "at": "q = (1/5, 0, 1/15)", "equivalent_wavevectors": 8, "frequency_cm-1": 42, "speed_km_per_s": 4.3, "lifetime_ps": 19, "percent_of_heat": 3.5}, {"branch": 2, "at": "q = (1/5, 0, 1/15)", "equivalent_wavevectors": 8, "frequency_cm-1": 42, "speed_km_per_s": 4.3, "lifetime_ps": 19, "percent_of_heat": 3.5}, {"branch": 3, "at": "q = (0, 0, 1/15)", "equivalent_wavevectors": 2, "frequency_cm-1": 67, "speed_km_per_s": 9.0, "lifetime_ps": 11, "percent_of_heat": 2.7}, {"branch": 2, "at": "q = (1/5, 1/5, 1/15)", "equivalent_wavevectors": 8, "frequency_cm-1": 53, "speed_km_per_s": 4.2, "lifetime_ps": 16, "percent_of_heat": 2.4}], "heat_capacity_weighted_anharmonic_linewidth_percent_of_frequency": 5.0, "cubic_forces_at_classical_thermal_displacements_percent_of_harmonic": 21, "four_phonon_percent_of_heat_carrying_phonons_scattering": 11, "tunnelling_percent_of_conductivity": 12}, "structure": {"cell": {"a": 9.791, "c": 3.011}, "sites": [["V", "8h", 0.1509, 0.3306, 0], ["O", "8h", 0.1591, 0.7923, 0], ["O", "8h", 0.1665, 0.5294, 0]], "relaxed_in": "r²SCAN+U (U = 1 eV on V)", "starting_structure": "a calculated one from the Alexandria database"}, "ground_state": {"method": "r²SCAN+U", "program": "dft", "energy_above_hull_meV_per_atom": 60, "magnetic_order": "ferromagnetic"}, "notes_on_the_results": {"notes": ["The conductivity would be 12% higher without four-phonon scattering, and 1% lower in the relaxation-time approximation.", "Our own correction for the longest sound waves, which phono3py's mesh samples poorly, gives 14% of the conductivity.", "The grains' walls are taken to scatter every phonon. The conductivity in grains includes 0.67 W/(m K) of tunnelling, which was calculated again with the walls' scattering added to the modes' widths. The values by axis within one grain include tunnelling.", "Tunnelling isn't calculated again for the mean values without four-phonon scattering and with one isotope of each element, but is held at 0.67 W/(m K).", "By the fitted force constants, the lowest optical mode at Γ is 124 cm⁻¹, moving the atoms mostly along c, with 91% of its kinetic energy on V; and the lowest mode of the waves that double the cell, at the zone-boundary point q = (0, 0, 1) ≡ (1, 0, 0), is 53 cm⁻¹, moving the atoms mostly perpendicular to c, with 66% of its kinetic energy on V and 34% on O (24% on O1). A mode can be low because its atoms are heavy, so these shares needn't show which atom is held most loosely.", "At 600 K its phonons are strongly damped. Heat then also shifts their frequencies, which is left out, and can change the value by a third or more.", "A separate calculation of its harmonic spectrum, by frozen waves, found no imaginary mode at its own wavevectors.", "The remaining notes are on the crystal's structure and ground state.", "The crystal lies 60 meV per atom above another structure of this formula, one from our own calculations in space group P2_1/c.", "Another structure of this formula, a measured one (COD 3000344) in space group P2_1/c, lies 51 meV per atom below the crystal.", "The gap depends on the magnetic order: on the k-points of the final runs in r²SCAN+U, an order with opposed spins at +7.9 meV per V has a gap about 0.4 eV wider than the given order's."]}, "run_times": {"this_property": ["Drawing of randomly displaced supercells: 2 s on 4 vCPUs (AMD EPYC).", "r²SCAN+U single point, 122 runs (spin-polarised): from 15 s (36 atoms, 12 k-points) to 69 s (60 atoms, 18 k-points) on 16 vCPUs (AMD EPYC), summing to 69 min.", "PBEsol+U single point, 6 runs (12 atoms, spin-polarised): from 5 s (81 k-points) to 21 s (320 k-points) on 4 vCPUs (AMD EPYC), summing to 68 s.", "PBEsol+U search for the lowest filling of the orbitals, 2 runs (12 atoms, 24 k-points, spin-polarised, light settings): 4 to 11 s each on 4 vCPUs (AMD EPYC).", "PBEsol+U relaxation (12 atoms, 135 k-points, spin-polarised, 6 steps): 12 s on 16 vCPUs (AMD EPYC).", "PBEsol+U single point with band energies (12 atoms, 324 k-points, bands at 116 k-points, spin-polarised): 12 s on 16 vCPUs (AMD EPYC).", "PBEsol+U single point with band energies (12 atoms, 324 k-points, bands at 10 k-points, spin-polarised): 20 s on 4 vCPUs (AMD EPYC).", "PBEsol+U DFPT permittivity and Born charges with their ground state (12 atoms, 160 k-points, further k-points of its own for the field's response, spin-polarised): 32 s on 16 vCPUs (AMD EPYC).", "phono3py and FourPhonon, phonon Boltzmann transport with three-phonon scattering and randomly sampled four-phonon processes, after a fit of force constants to given forces (12 atoms, 750 three-phonon q-points): 2.4 min on 16 vCPUs (AMD EPYC).", "Together these used 19 vCPU-hours."]}}